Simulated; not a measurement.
{"step": "SiBrCl* → SiBr* + Cl*", "face": "tetragonal WSi₂(112)", "about": "Part of a network of reactions for the thermal atomic layer deposition of WSi2 on itself. The slab was cut from the crystal at rev-vdW-DF2's lattice (a = 3.226, c = 7.858 Å), and is 8.4 Å thick, with its lowest 57% of atoms held and Si outermost. In rev-vdW-DF2 it had the lowest surface energy of 19 endings of 9 low-index faces that aren't polar, each in its smallest cell, at chemical potentials midway between those of the film's equilibria with its two neighbouring solids. In rev-vdW-DF2's tests of this slab with Cl, CO and an adatom, a finer k-mesh than the energies' moved an energy of adsorption by up to 0.005 eV (0.3%), a wider cell (where the site was the same) by 0.04 eV (2.4%), and more held layers by 0.09 eV (5.5%), where the percentages are of those energies' mean size. Its outer atoms shift off their symmetric places, in patterns that lie within 0.02 eV a cell of one another. The film is taken to be this form of the crystal, though it may grow in another, or be amorphous.", "method": "Plane-wave PAW DFT in our DFT code. rev-vdW-DF2 made the structures and vibrations, from starts that learned potentials proposed, and r²SCAN+rVV10, optB88-vdW and RPBE are single points on those structures. optB88-vdW is close kin to rev-vdW-DF2, so their agreement shows little, and RPBE has no dispersion, so it binds large fragments too weakly. A star marks what is adsorbed. Each fragment is alone in its cell on a clean face, where a film that grows is crowded and rough. Energies are electronic, with no zero-point energy unless they say so. The slab is W24Si60, with its lowest 48 atoms held, in a cell of 1.24 nm² by 25 Å, with a dipole correction. Its k-mesh is 2×2 shifted for structures and 3×3 for energies, which are extrapolated from a Gaussian smearing of 0.2 eV. Each energy had a search for lower electronic states. rev-vdW-DF2's also tested for a magnet, and the other methods have spin only where it found one. Wavenumbers are with the slab held still, so by the reduced mass the stretch of a bond to one of its atoms is too low, by up to about half where that atom is much the lighter. Reactants and products are each at their lowest found, and apart, from runs that aren't among those timed here. Atoms count as bonded within 1.22 times the sum of their covalent radii plus 0.1 Å, and hollows of different stacking aren't told apart.", "search": "The learned potential PET-MAD began 18 scans and 40 guesses with the bonds half made, and refined the lowest, which it also tried at 24 other places. Another learned potential climbed from 32 copies of the lowest tops. DFT tried 2 of the lowest paths, and a lower one may exist. Moves between sites and conformers are taken to be faster than the step. One calculator jumped between all these structures, which is the likely cause of any warning on its trajectory's energy.", "known_errors": ["Against 15 barriers of small molecules on Ru, Rh, Ir and NiAl, derived from measurements (three are those of functionals that match molecular beams, one of them RPBE), the mean absolute error was 0.41 eV (46% of the mean size) in rev-vdW-DF2, 0.50 (55%) in r²SCAN+rVV10, 0.35 (39%) in optB88-vdW and 0.16 (18%) in RPBE. On average rev-vdW-DF2 put the 7 from the gas 0.56 eV (77%) too low, the 5 splittings on the surface 0.29 eV (31%) too low and the 3 recombinations 0.28 eV (22%) too high. In rev-vdW-DF2, 29 differences between them of over 0.2 eV (0.87 on average) were 58% off, and 86% had the right sign. So rev-vdW-DF2 missed our pass mark (0.2 eV and 25%, with differences under 50% off and 85% right in sign). RPBE met it. Trends between faces are barely tested. No measured case had a halogen, a precursor or a large ligand, or was on Mo or a silicide.", "A random 162 steps were searched again on PET-MAD alone, about three times as hard and from another seed. In rev-vdW-DF2 its top was over 0.1 eV lower (about 14% of a typical barrier) in 24, and that much higher in 11. Only 10 of the lower ones were converged saddles that lead to the products, and those were at most 0.5 eV lower.", "As a test of the program alone, VASP made r²SCAN+rVV10 single points on the same structures for 1099 steps of smaller fragments without spin. Its barriers differed from our DFT code's by a mean 0.004 eV (0.6% of their mean size), and by at most 0.03."], "outcome": "The top is a saddle that was converged on DFT's forces, with a negative curvature along its mode. DFT relaxations from its two sides gave the structures before and after it. Those could stop at 0.05 eV/Å, so either may be a shelf and no true minimum.", "top_above_the_reactants_eV": {"rev-vdW-DF2": 0.29, "r²SCAN+rVV10": 0.35, "optB88-vdW": 0.32, "RPBE": 0.32, "range": "0.06 eV, 19% of their mean size (0.06 eV without RPBE)"}, "reaction_energy_eV": {"rev-vdW-DF2": -0.28, "r²SCAN+rVV10": -0.32, "optB88-vdW": -0.27, "RPBE": -0.41, "range": "0.14 eV, 44% of their mean size (0.05 eV without RPBE)", "signs": "agree"}, "rates": {"about": "By transition-state theory, at kT/h over the highest in free energy of the top and the two sides, with no tunnelling, diffusion or count of equivalent paths. Where two fragments meet, a constant is per site, and is to be multiplied by both coverages. The adsorbate's atoms vibrate harmonically on a rigid slab, with imaginary modes and those under 50 cm⁻¹ raised to that, which understates the entropy of what is loosely bound.", "°C": [200, 300, 400], "forward": {"rev-vdW-DF2_zero_point_change_to_the_top_eV": -0.02, "rev-vdW-DF2_prefactor_over_the_top_at_300_°C_per_s": "2.5e+12", "log10_rate_constant_per_s": {"rev-vdW-DF2": [9.5, 10.0, 10.4], "r²SCAN+rVV10": [8.8, 9.5, 9.9], "optB88-vdW": [9.1, 9.7, 10.1], "RPBE": [9.1, 9.7, 10.1], "range": [0.7, 0.5, 0.5], "range_without_RPBE": [0.7, 0.5, 0.5]}}, "backward": {"rev-vdW-DF2_zero_point_change_to_the_top_eV": -0.01, "rev-vdW-DF2_prefactor_over_the_top_at_300_°C_per_s": "2.3e+12", "log10_rate_constant_per_s": {"rev-vdW-DF2": [6.4, 7.5, 8.2], "r²SCAN+rVV10": [5.3, 6.5, 7.4], "optB88-vdW": [6.1, 7.3, 8.0], "RPBE": [4.7, 6.1, 7.0], "range": [1.7, 1.4, 1.2], "range_without_RPBE": [1.1, 1.0, 0.8]}}}, "in_rev-vdW-DF2": {"apart": {"SiBrCl*": "Si to 1 Si and 1 W", "Cl*": "Cl to 1 Si", "SiBr*": "Si to 2 Si and 1 W"}, "along_the_path": {"before": {"eV_against_the_top_on_the_structures_mesh": -0.25, "parting_Cl1–Si2_Å": 2.11, "bonded": "Si to 1 Si and 1 W"}, "top": {"eV_against_the_top_on_the_structures_mesh": 0.0, "parting_Cl1–Si2_Å": 2.3, "bonded": "Cl to 1 Si; Si to 2 Si and 1 W"}, "after": {"eV_against_the_top_on_the_structures_mesh": -0.66, "parting_Cl1–Si2_Å": 3.72, "bonded": "Cl to 1 Si; Si to 2 Si and 1 W"}}, "at_the_top": {"bonds_to_the_slab_Å": {"Cl1–Si(s)": [2.57], "Si2–Si(s)": [2.38, 2.8], "Si2–W(s)": [2.49]}, "own_bonds_Å": {"Cl1–Si2": 2.3, "Si2–Br3": 2.28}, "bader_charge_e": -0.37, "bader_charges_e": {"Cl1": -0.65, "Si2": 0.9, "Br3": -0.62}, "work_function_eV": {"clean": 4.63, "with_it": 4.8}, "d_band_centre_of_the_bonded_atoms_when_clean_eV": -0.31, "largest_move_of_a_slab_atom_Å": 0.41, "wavenumbers_cm-1": "68i 35 49 101 128 175 269 305 426", "structure_Å": "Cl1 0.00 0.00 2.27; Si2 0.30 2.04 1.25; Br3 -1.04 3.21 2.68; Si(s) -1.03 -0.30 -0.06; W(s) 0.14 1.58 -1.19; Si(s) -0.67 3.95 -0.54; Si(s) 2.25 2.96 0.25"}}, "run_times": ["a search for a fragment's poses with the learned potential PET-MAD (87 atoms): 893 s on 16 vCPUs (Intel Xeon).", "a search for a step's saddles with the learned potential PET-MAD (87 atoms): 586 s on 16 vCPUs (AMD EPYC).", "rev-vdW-DF2 search for a saddle and its ends in our DFT code, with the learned potential PET-MAD choosing the steps (87 atoms): 1,098 s on 16 vCPUs (Intel Xeon).", "rev-vdW-DF2 relaxation of a slab in our DFT code (84 atoms): 26 s on 16 vCPUs (AMD EPYC).", "rev-vdW-DF2 single point on a slab in our DFT code, with a search for lower electronic states, 3 runs (84 to 87 atoms): 16 to 302 s each on 16 vCPUs (AMD EPYC, Intel Xeon).", "r²SCAN+rVV10 single point on a slab in our DFT code, with a search for lower electronic states, 2 runs (84 to 87 atoms): 82 to 85 s each on 16 vCPUs (AMD EPYC).", "optB88-vdW single point on a slab in our DFT code, with a search for lower electronic states, 2 runs (84 to 87 atoms): 29 to 37 s each on 16 vCPUs (AMD EPYC).", "RPBE single point on a slab in our DFT code, with a search for lower electronic states, 2 runs (84 to 87 atoms): 19 to 24 s each on 16 vCPUs (AMD EPYC).", "searches for saddles and their ends with a learned potential, and not DFT (87 atoms): 21 s on one shared H100.", "rev-vdW-DF2 force constants of an adsorbate by finite differences in our DFT code (87 atoms): 333 s on 16 vCPUs (Intel Xeon)."]}